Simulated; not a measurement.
{"material": "amorphous Nb₂O₅", "defect": "S in place of O", "method": "These results are calculated by density functional theory, in the hybrid HSE06 unless a key names another functional. The film is modelled by 6 periodic cells, with no surface, which were chosen from 8 for a low energy and a wide gap. First the learned potential PET-MAD-S 1.6 quenched them from the melt at about 60 K/ps, with springs to keep hot anions from pairing. r²SCAN then aged each by keeping whichever of over 100 local disturbances lowered it, and r²SCAN+rVV10 relaxed it to zero stress. Plain r²SCAN then relaxed its atoms once more. Each site is a random O atom of a cell. The film only relaxes about the defect, and isn't melted or annealed with it, so an impurity that was there during growth may be bonded otherwise. Our plane-wave PAW DFT code relaxed each charge at fixed volume and spin, first in r²SCAN (500 eV) from distorted starts and from the neighbouring charges' structures, and then in HSE06 (450 eV) from the best of those, at Γ. Spin–orbit coupling and zero-point motion are left out. Charged cells have Kumagai and Oba's correction, and vertical levels that of Gake et al., both in our own code, with the film's dielectric constants from perturbation theory in r²SCAN, at Γ in one to three of its cells.", "known_error": "In our tests, mostly on vacancies, H and main-group guests in oxides and nitrides, a site's thermodynamic level in HSE06 moved by 0.05 eV in VASP at the same structures (root mean square), by 0.2 in a cell four times as large, and by 0.2 with 60% more starts, which moved a mean of six sites by 0.1. Most hardly moved, and a few by 1 eV or more. Those starts moved HSE06's vertical levels by 0.4 eV, and formation energies in both HSE06 and r²SCAN by 0.2, apart from two sites in Si₃N₄. Where we compared them, HSE06's gaps of such cells lay from about 1.5 eV under measured ones (SiO₂ and AlN) to about 1 over (Nb₂O₅), so whether a level near an edge is in a real film's gap isn't settled.", "check_against_measurements": "In HSE06, eleven vertical levels in amorphous oxides were 0.9 eV from measured absorption, photoemission and detrapping energies (root mean square), which misses our bar of 0.6, though an absorption also has the attraction that these leave out. The error in a change was 1.2 eV, against 2.1 for predicting none. HSE06's thermodynamic levels in two silicate glasses failed against redox potentials in melts: under 80% of pairs were in order, and changes were worse than predicting none. A melt compensates each charge and these cells don't, and the errors follow the defect's charge, by about 1 eV for each unit.", "warnings": ["Some of these results are doubtful; see the notes after them."], "definitions": "A level is the Fermi level at which two relaxed charges are equal in energy, whatever barrier lies between them. A vertical level keeps the atoms of its first charge, and has no attraction between electron and hole. Each method's edges are its own highest filled and lowest empty levels of the same cell with nothing added. They can be tail states, and they and the film's own traps can lie on the miscoordinated atoms that a fast quench leaves. U is the level at which a charge gains an electron less that at which it loses one. It is given only at sites where every carrier is on or beside the defect, so its mean needn't be the difference of the mean levels. A carrier counts as spread if under about half of it lies in a sphere of 15 atoms' volume. So small a cell can't hold a shallow, hydrogen-like state. A state with no unpaired electron is spin-restricted. Each method has its own state of each charge, which is the lowest that it found, except that one with a spread carrier has to be 0.7 eV lower to count, and one with a carrier trapped elsewhere 0.5 eV. Charges that weren't tried can be lower, as the film itself can trap further carriers. A bond is any contact within 0.45 Å of the covalent radii's sum that no third atom bridges at over 80°. Formation energies have the Fermi level at the method's own valence edge, and exchange atoms with orthorhombic S₈ and O₂ molecules. They leave out what the glass itself gained, where undoing the defect shows a gain. An atom's spin or share is that in its Voronoi cell.", "charges_tried": ["+2", "+1", "0", "−1"], "site": "5 of 6", "place_angstrom": [2.2, 11.53, 6.79], "bonds_of_the_O_that_was_there_in_r2scan": "Nb at 1.83, Nb at 2.02 Å", "the_host_cells_atoms_by_number_of_bonds_in_r2scan": {"Nb": {"4": 1, "5": 11, "6": 17, "7": 1}, "O": {"1": 2, "2": 53, "3": 20}}, "structure_before_relaxing_made_from_the_r2scan_host": {"lattice_angstrom": [[11.765, 0.346, 0.463], [0.338, 11.772, 0.193], [0.458, 0.195, 11.737]], "positions_angstrom": {"Nb1": [0.79, 10.2, 6.24], "Nb2": [12.47, 1.19, 11.89], "Nb3": [1.49, 6.69, 4.78], "Nb4": [5.29, 5.58, -1.07], "Nb5": [4.36, 4.09, 1.73], "Nb6": [7.55, 4.98, 6.65], "Nb7": [2.2, 2.2, 2.09], "Nb8": [11.24, 4.15, 4.34], "Nb9": [8.35, 6.76, 0.3], "Nb10": [4.8, 3.25, 8.21], "Nb11": [9.08, 1.04, 11.5], "Nb12": [4.01, 11.77, 6.88], "Nb13": [5.08, 6.5, 4.51], "Nb14": [8.34, 4.84, 3.07], "Nb15": [8.82, 11.55, 6.56], "Nb16": [6.08, 11.18, 3.95], "Nb17": [5.52, 1.91, 11.16], "Nb18": [8.27, 1.8, 3.25], "Nb19": [3.33, 7.57, 1.54], "Nb20": [2.2, 5.88, 8.24], "Nb21": [0.61, 7.03, 11.44], "Nb22": [7.99, 2.19, 8.16], "Nb23": [2.38, 4.13, 10.76], "Nb24": [0.87, 10.51, 2.73], "Nb25": [4.65, 8.54, 8.69], "Nb26": [7.08, 8.17, 2.81], "Nb27": [10.36, 7.91, 3.52], "Nb28": [7.58, 8.54, 6.24], "Nb29": [1.49, 10.06, 9.87], "Nb30": [3.66, 10.77, 0.98], "O31": [5.0, 7.68, 2.79], "O32": [10.03, 5.67, 3.71], "O33": [2.4, 11.08, 11.59], "O34": [6.15, 8.44, 7.46], "O35": [8.79, 1.87, 9.79], "O36": [7.27, 10.56, 5.39], "O37": [6.18, 8.22, 4.78], "O38": [1.01, 4.97, 4.19], "O39": [5.41, 7.64, 10.11], "O40": [1.24, 6.86, 9.46], "O41": [8.56, 4.01, 7.96], "O42": [12.62, 10.05, 8.58], "O43": [7.14, 1.39, 11.82], "O44": [10.91, 3.61, 5.91], "O45": [2.01, 7.26, 0.27], "O46": [4.13, 2.13, 1.07], "O47": [5.83, 4.9, 9.09], "O48": [11.71, 11.99, 1.97], "O49": [2.35, 9.48, 2.19], "O50": [8.15, 4.3, 5.12], "O51": [5.01, 11.99, 11.35], "O52": [-0.39, 7.15, 4.54], "O53": [7.17, 3.37, 2.74], "O54": [10.77, 10.81, 6.53], "O55": [2.12, 0.3, 1.94], "O56": [8.61, 5.14, 1.19], "O57": [8.76, 0.69, 4.69], "O58": [9.37, 1.28, 7.24], "O59": [3.56, 5.47, 10.35], "O60": [3.63, 4.52, 7.63], "O61": [12.64, 12.24, 10.32], "O62": [10.8, 1.99, 11.67], "O63": [3.57, 7.28, 7.94], "O64": [3.97, 2.9, 10.03], "O65": [6.37, 3.26, 7.07], "O66": [7.06, 0.58, 7.3], "O67": [2.55, 4.09, 1.18], "O68": [3.44, 6.8, 5.23], "O69": [3.22, 9.37, 9.68], "O70": [5.84, 5.68, 6.0], "O71": [1.29, 6.07, 6.66], "O72": [4.59, 11.41, 5.15], "O73": [4.83, 11.02, 2.43], "O74": [0.92, 5.17, 11.52], "O75": [8.89, 7.62, 2.11], "O76": [12.29, 9.37, 11.46], "O77": [0.57, 2.5, 2.91], "O78": [7.6, 6.19, 10.76], "O79": [6.26, 2.19, 9.37], "O80": [4.62, 9.24, 12.29], "O81": [9.64, 3.17, 3.31], "O82": [1.54, 4.19, 9.13], "O83": [4.03, 1.69, 7.37], "O84": [4.74, 5.02, 3.33], "O85": [11.38, 7.35, 1.97], "O86": [6.39, 1.06, 3.55], "O87": [2.25, 7.05, 3.0], "O88": [1.86, 2.34, 11.74], "O89": [3.43, 2.86, 3.23], "O90": [4.37, 5.96, 0.87], "O91": [8.67, 0.84, 1.8], "O92": [1.03, 11.16, 4.41], "O93": [6.87, 7.86, 0.9], "O94": [7.15, 10.0, 2.79], "O95": [8.67, 8.35, 4.41], "O96": [5.46, 3.9, 0.05], "O97": [7.09, 6.17, 3.48], "O98": [10.44, 7.38, 11.3], "O99": [9.7, 11.16, 11.33], "O100": [4.34, -1.3, 7.75], "O101": [11.19, 9.64, 3.36], "O102": [1.41, 8.65, 5.49], "O103": [8.65, 9.69, 7.24], "O104": [8.22, 6.78, 6.69], "S105": [2.2, 11.53, 6.79]}}, "gap_in_hse06_ev": 4.34, "gap_in_r2scan_ev": 3.25, "levels": [{"charges": "+2/+1", "above_valence_edge_in_hse06_ev": 3.42, "below_conduction_edge_in_hse06_ev": 0.92, "above_valence_edge_in_r2scan_ev": 2.5}, {"charges": "+1/0", "above_valence_edge_in_hse06_ev": 2.11, "below_conduction_edge_in_hse06_ev": 2.22, "above_valence_edge_in_r2scan_ev": 1.43}, {"charges": "0/−1", "above_valence_edge_in_hse06_ev": 4.28, "below_conduction_edge_in_hse06_ev": 0.05, "above_valence_edge_in_r2scan_ev": 3.2, "notes_on_hse06": ["Here the spin changes on the atoms beside the S, and hardly on the S itself."]}, {"charges": "+2/0", "above_valence_edge_in_hse06_ev": 2.77, "below_conduction_edge_in_hse06_ev": 1.57, "above_valence_edge_in_r2scan_ev": 1.97}], "vertical_levels": [{"from_charge": "+1", "to_charge": "+2", "above_valence_edge_in_hse06_ev": 0.14, "below_conduction_edge_in_hse06_ev": 4.2}, {"from_charge": "+1", "to_charge": "0", "above_valence_edge_in_hse06_ev": 3.51, "below_conduction_edge_in_hse06_ev": 0.83}, {"from_charge": "0", "to_charge": "+1", "above_valence_edge_in_hse06_ev": 0.75, "below_conduction_edge_in_hse06_ev": 3.58}, {"from_charge": "−1", "to_charge": "0", "above_valence_edge_in_hse06_ev": 3.36, "below_conduction_edge_in_hse06_ev": 0.98}], "u_by_charge_in_hse06_ev": {"+1": -1.31, "0": 2.17}, "gained_by_the_glass_itself_in_hse06_ev": 0.32, "gained_by_the_glass_itself_in_r2scan_ev": 0.34, "states_in_hse06": [{"charge": "+2", "unpaired_electrons": 0, "carriers": "on or beside the defect", "lowest_of_the_charges_tried_at_fermi_levels": "below 2.77 eV", "formation_energy_in_r2scan_ev": -1.2, "correction_included_in_hse06_ev": 0.29, "bonds_of_the_added_S": "O at 1.67, Nb at 2.50, Nb at 2.87 Å", "new_bonds_between_anions": ["O72–S105 at 1.67 Å"], "unpaired_electrons_tried_in_either_method": [0, 2], "starts": {"HSE06": 2, "r²SCAN": 18}, "largest_force_ev_per_angstrom": 0.019, "relaxed_positions_of_atoms_that_moved_over_0.15_angstrom": {"Nb1": [1.1, 10.29, 5.87], "Nb3": [1.57, 6.54, 4.75], "Nb4": [5.09, 5.55, -0.95], "Nb5": [3.96, 4.04, 1.78], "Nb6": [7.65, 4.8, 6.61], "Nb7": [2.6, 1.4, 2.84], "Nb8": [11.47, 3.89, 4.24], "Nb10": [4.79, 3.32, 8.36], "Nb11": [9.01, 1.3, 11.71], "Nb12": [5.6, 11.79, 7.35], "Nb13": [5.12, 6.31, 4.52], "Nb14": [8.55, 4.97, 3.02], "Nb15": [9.26, 11.65, 6.7], "Nb16": [5.71, 11.33, 3.81], "Nb17": [5.43, 2.02, 11.3], "Nb18": [8.24, 1.94, 3.38], "Nb19": [3.2, 7.57, 1.43], "Nb21": [0.49, 7.18, 11.27], "Nb22": [8.01, 2.31, 8.48], "Nb23": [2.2, 4.2, 10.8], "Nb24": [0.64, 10.37, 2.52], "Nb26": [7.07, 8.06, 2.93], "Nb27": [10.39, 7.75, 3.52], "Nb28": [7.59, 8.26, 6.34], "Nb29": [1.52, 10.22, 9.65], "Nb30": [3.47, 10.79, 0.76], "O31": [5.2, 7.64, 2.93], "O32": [10.28, 5.56, 3.7], "O33": [2.47, 11.04, 11.25], "O34": [6.36, 8.35, 7.69], "O35": [8.71, 2.43, 10.16], "O36": [5.76, 10.93, 5.66], "O37": [6.29, 8.03, 5.04], "O38": [1.14, 4.86, 4.15], "O39": [5.32, 7.63, 10.27], "O41": [8.78, 3.9, 7.92], "O42": [13.09, 10.63, 8.21], "O43": [7.02, 1.61, 12.05], "O44": [11.12, 3.38, 5.8], "O45": [1.89, 7.39, 0.2], "O46": [3.79, 2.07, 1.21], "O47": [5.85, 4.85, 9.24], "O48": [11.51, 11.55, 1.62], "O49": [2.15, 9.48, 1.97], "O50": [8.3, 4.23, 5.08], "O52": [-0.26, 7.08, 4.49], "O53": [7.3, 3.43, 2.82], "O54": [10.97, 10.97, 6.45], "O55": [1.71, 0.32, 1.39], "O56": [8.65, 4.94, 1.12], "O57": [8.66, 0.91, 5.01], "O58": [9.36, 1.07, 7.87], "O62": [10.8, 2.05, 11.91], "O63": [3.74, 7.23, 7.97], "O65": [6.53, 3.26, 7.29], "O67": [2.34, 4.32, 1.14], "O69": [3.18, 9.35, 9.5], "O70": [5.96, 5.48, 6.0], "O72": [3.67, 12.12, 4.6], "O73": [4.35, 11.45, 2.42], "O74": [0.77, 5.35, 11.41], "O75": [8.85, 7.04, 2.3], "O76": [12.19, 9.43, 10.99], "O77": [0.93, 2.18, 3.1], "O78": [7.41, 6.19, 11.02], "O79": [6.27, 2.13, 9.55], "O80": [4.66, 9.3, 12.43], "O83": [4.42, 1.62, 7.53], "O85": [11.27, 7.6, 1.82], "O88": [1.69, 2.44, 11.32], "O91": [8.59, 0.89, 2.0], "O92": [1.1, 11.25, 4.11], "O93": [7.16, 8.07, 1.04], "O94": [6.78, 9.99, 3.14], "O96": [5.14, 3.85, 0.17], "O99": [9.46, 11.52, 11.27], "O100": [4.87, -1.26, 8.34], "O101": [11.06, 9.58, 3.51], "O102": [1.56, 8.69, 5.32], "O103": [8.44, 9.93, 6.68], "O104": [8.36, 6.63, 6.78], "S105": [3.02, 11.87, 6.11]}}, {"charge": "+1", "unpaired_electrons": 1, "carriers": "on or beside the defect", "formation_energy_in_r2scan_ev": 1.31, "correction_included_in_hse06_ev": 0.12, "bonds_of_the_added_S": "Nb at 2.41, Nb at 2.87 Å", "atoms_with_most_spin": [{"atom": "S105", "spin": 0.84}], "unpaired_electrons_tried_in_either_method": [1], "starts": {"HSE06": 2, "r²SCAN": 30}, "largest_force_ev_per_angstrom": 0.024, "relaxed_positions_of_atoms_that_moved_over_0.15_angstrom": {"Nb1": [1.08, 10.09, 6.04], "Nb3": [1.6, 6.49, 4.74], "Nb5": [4.02, 4.12, 1.74], "Nb6": [7.62, 4.77, 6.61], "Nb7": [2.64, 1.62, 2.92], "Nb8": [11.41, 3.88, 4.34], "Nb9": [8.26, 6.88, 0.42], "Nb11": [8.94, 1.13, 11.65], "Nb12": [5.59, 11.77, 7.31], "Nb13": [5.19, 6.34, 4.4], "Nb14": [8.52, 4.83, 3.09], "Nb15": [9.28, 11.57, 6.7], "Nb16": [5.71, 11.44, 3.8], "Nb17": [5.42, 2.01, 11.28], "Nb19": [3.18, 7.55, 1.4], "Nb21": [0.44, 7.1, 11.3], "Nb22": [7.98, 2.25, 8.43], "Nb26": [7.15, 8.24, 3.02], "Nb28": [7.67, 8.19, 6.34], "Nb30": [3.55, 10.74, 0.78], "O31": [5.21, 7.7, 2.97], "O32": [10.21, 5.51, 3.68], "O33": [2.36, 11.06, 11.39], "O34": [6.32, 8.28, 7.62], "O35": [8.66, 2.27, 10.12], "O36": [5.69, 10.91, 5.65], "O37": [6.36, 8.03, 5.01], "O38": [1.09, 4.83, 4.18], "O41": [8.75, 3.85, 7.95], "O42": [12.81, 10.18, 8.38], "O43": [6.99, 1.48, 12.01], "O44": [11.01, 3.48, 5.91], "O46": [3.92, 2.11, 1.33], "O49": [2.25, 9.43, 2.03], "O50": [8.24, 4.12, 5.09], "O51": [4.91, 12.11, 11.34], "O52": [-0.21, 7.09, 4.45], "O53": [7.42, 3.3, 2.7], "O54": [10.95, 10.81, 6.48], "O55": [2.05, 0.19, 1.71], "O57": [8.74, 0.75, 4.94], "O58": [9.36, 1.04, 7.82], "O65": [6.5, 3.25, 7.27], "O67": [2.38, 4.31, 0.99], "O68": [3.55, 6.5, 5.13], "O69": [3.24, 9.44, 9.5], "O70": [6.03, 5.55, 5.95], "O72": [3.97, 12.38, 4.28], "O73": [4.81, 11.05, 2.19], "O74": [0.73, 5.27, 11.36], "O76": [12.23, 9.41, 11.23], "O77": [0.88, 2.14, 3.31], "O78": [7.44, 6.22, 11.03], "O79": [6.23, 2.11, 9.53], "O81": [9.83, 3.0, 3.33], "O83": [4.41, 1.63, 7.46], "O84": [4.99, 5.01, 3.16], "O88": [1.67, 2.38, 11.34], "O89": [3.28, 3.31, 3.33], "O91": [8.64, 0.73, 1.93], "O92": [1.13, 11.11, 4.3], "O93": [6.93, 8.07, 1.08], "O94": [7.01, 10.07, 3.31], "O95": [8.79, 8.28, 4.51], "O96": [5.19, 3.83, 0.1], "O97": [7.31, 6.16, 3.53], "O98": [10.28, 7.51, 11.29], "O99": [9.41, 11.33, 11.21], "O100": [5.0, -1.27, 8.35], "O102": [1.68, 8.56, 5.38], "O103": [8.41, 9.88, 6.81], "O104": [8.41, 6.57, 6.86], "S105": [2.8, 11.66, 6.69]}}, {"charge": "0", "unpaired_electrons": 0, "lowest_of_the_charges_tried_at_fermi_levels": "above 2.77 eV and below 4.28 eV", "formation_energy_in_r2scan_ev": 2.74, "bonds_of_the_added_S": "Nb at 2.26, Nb at 2.81, Nb at 3.03 Å", "other_minima": [{"uncorrected_energy_over_this_in_hse06_ev": 0.22, "unpaired_electrons": 0}], "unpaired_electrons_tried_in_either_method": [0, 2], "starts": {"HSE06": 3, "r²SCAN": 14}, "largest_force_ev_per_angstrom": 0.018, "relaxed_positions_of_atoms_that_moved_over_0.15_angstrom": {"Nb1": [1.18, 10.09, 6.13], "Nb2": [12.4, 1.18, 11.71], "Nb3": [1.62, 6.54, 4.76], "Nb5": [4.0, 4.14, 1.74], "Nb6": [7.62, 4.77, 6.62], "Nb7": [2.64, 1.65, 2.95], "Nb8": [11.41, 3.9, 4.37], "Nb9": [8.25, 6.9, 0.42], "Nb11": [8.91, 1.11, 11.64], "Nb12": [5.55, 11.74, 7.33], "Nb13": [5.21, 6.34, 4.4], "Nb14": [8.54, 4.83, 3.1], "Nb15": [9.32, 11.58, 6.69], "Nb16": [5.68, 11.45, 3.8], "Nb17": [5.41, 2.03, 11.29], "Nb19": [3.19, 7.57, 1.4], "Nb21": [0.45, 7.18, 11.27], "Nb22": [7.94, 2.24, 8.43], "Nb23": [2.2, 4.22, 10.79], "Nb26": [7.16, 8.25, 3.04], "Nb28": [7.68, 8.2, 6.35], "Nb29": [1.45, 10.09, 9.48], "Nb30": [3.49, 10.75, 0.77], "O31": [5.21, 7.71, 2.98], "O32": [10.22, 5.53, 3.69], "O33": [2.39, 11.11, 11.38], "O34": [6.33, 8.29, 7.61], "O35": [8.62, 2.27, 10.12], "O36": [5.66, 10.9, 5.66], "O37": [6.37, 8.03, 5.01], "O41": [8.72, 3.85, 7.96], "O42": [12.41, 9.82, 8.39], "O43": [6.98, 1.52, 12.03], "O46": [3.91, 2.13, 1.36], "O49": [2.2, 9.43, 2.03], "O50": [8.24, 4.14, 5.1], "O51": [4.92, 12.12, 11.38], "O52": [-0.18, 7.18, 4.43], "O53": [7.43, 3.31, 2.7], "O54": [11.0, 10.96, 6.53], "O55": [2.06, 0.2, 1.78], "O56": [8.7, 5.28, 1.26], "O57": [8.75, 0.77, 4.93], "O58": [9.33, 1.05, 7.84], "O61": [12.52, 12.2, 10.16], "O62": [10.69, 1.88, 11.65], "O65": [6.47, 3.25, 7.27], "O67": [2.36, 4.32, 0.99], "O68": [3.56, 6.46, 5.12], "O69": [3.19, 9.39, 9.46], "O70": [6.04, 5.56, 5.96], "O72": [4.01, 12.46, 4.31], "O73": [4.79, 11.04, 2.24], "O74": [0.73, 5.33, 11.34], "O76": [12.32, 9.45, 11.21], "O77": [0.88, 2.15, 3.37], "O78": [7.44, 6.22, 11.03], "O79": [6.2, 2.1, 9.53], "O81": [9.84, 3.02, 3.35], "O83": [4.39, 1.62, 7.46], "O84": [5.02, 5.0, 3.15], "O85": [11.37, 7.49, 1.86], "O88": [1.62, 2.39, 11.3], "O89": [3.24, 3.37, 3.33], "O93": [6.93, 8.07, 1.08], "O94": [7.01, 10.07, 3.32], "O95": [8.8, 8.28, 4.51], "O96": [5.18, 3.85, 0.11], "O97": [7.32, 6.16, 3.53], "O98": [10.28, 7.56, 11.29], "O99": [9.33, 11.31, 11.2], "O100": [5.05, -1.29, 8.41], "O102": [1.79, 8.57, 5.43], "O103": [8.47, 9.87, 6.8], "O104": [8.41, 6.57, 6.87], "S105": [2.77, 11.38, 7.08]}}, {"charge": "−1", "unpaired_electrons": 1, "carriers": "on or beside the defect", "lowest_of_the_charges_tried_at_fermi_levels": "above 4.28 eV", "formation_energy_in_r2scan_ev": 5.94, "correction_included_in_hse06_ev": -0.04, "bonds_of_the_added_S": "Nb at 2.28, Nb at 2.65, Nb at 3.11 Å", "atoms_with_most_spin": [{"atom": "Nb12", "spin": 0.66, "from_the_added_atom_angstrom": 2.7, "bonds": "O at 1.82, O at 1.92, O at 1.97, O at 2.05, S at 2.65 Å"}], "other_minima": [{"uncorrected_energy_over_this_in_hse06_ev": -0.29, "unpaired_electrons": 1, "carriers": "some trapped elsewhere in the film"}, {"uncorrected_energy_over_this_in_hse06_ev": -0.08, "unpaired_electrons": 1, "carriers": "some trapped elsewhere in the film"}], "unpaired_electrons_tried_in_either_method": [1], "starts": {"HSE06": 4, "r²SCAN": 21}, "largest_force_ev_per_angstrom": 0.042, "relaxed_positions_of_atoms_that_moved_over_0.15_angstrom": {"Nb1": [1.15, 10.11, 6.16], "Nb2": [12.41, 1.17, 11.73], "Nb3": [1.6, 6.54, 4.75], "Nb5": [4.01, 4.14, 1.73], "Nb6": [7.64, 4.77, 6.6], "Nb7": [2.64, 1.66, 2.94], "Nb8": [11.4, 3.9, 4.35], "Nb9": [8.26, 6.89, 0.41], "Nb11": [8.9, 1.07, 11.6], "Nb12": [5.43, 11.72, 7.33], "Nb13": [5.21, 6.36, 4.39], "Nb14": [8.53, 4.83, 3.08], "Nb15": [9.27, 11.58, 6.68], "Nb16": [5.7, 11.46, 3.83], "Nb17": [5.39, 2.03, 11.27], "Nb19": [3.19, 7.57, 1.4], "Nb21": [0.45, 7.15, 11.27], "Nb22": [7.89, 2.18, 8.36], "Nb23": [2.22, 4.2, 10.77], "Nb26": [7.15, 8.27, 3.01], "Nb28": [7.67, 8.18, 6.33], "Nb29": [1.46, 10.09, 9.54], "Nb30": [3.52, 10.74, 0.8], "O31": [5.19, 7.71, 2.95], "O32": [10.22, 5.54, 3.68], "O33": [2.38, 11.1, 11.39], "O34": [6.32, 8.2, 7.59], "O35": [8.6, 2.16, 10.05], "O36": [5.72, 10.88, 5.58], "O37": [6.37, 8.05, 4.97], "O41": [8.72, 3.79, 7.89], "O42": [12.43, 9.85, 8.42], "O43": [6.97, 1.51, 12.0], "O46": [3.92, 2.13, 1.35], "O49": [2.22, 9.44, 2.04], "O50": [8.23, 4.12, 5.06], "O51": [4.91, 12.12, 11.38], "O52": [-0.2, 7.16, 4.44], "O53": [7.44, 3.32, 2.65], "O54": [10.97, 10.94, 6.53], "O55": [2.04, 0.21, 1.76], "O56": [8.72, 5.28, 1.24], "O57": [8.79, 0.75, 4.89], "O58": [9.37, 1.05, 7.8], "O61": [12.53, 12.2, 10.18], "O62": [10.68, 1.84, 11.64], "O65": [6.45, 3.29, 7.25], "O67": [2.37, 4.31, 0.97], "O68": [3.55, 6.49, 5.12], "O69": [3.2, 9.38, 9.48], "O70": [6.05, 5.58, 5.93], "O72": [4.01, 12.48, 4.29], "O73": [4.75, 10.98, 2.25], "O74": [0.73, 5.31, 11.34], "O76": [12.31, 9.45, 11.24], "O77": [0.88, 2.16, 3.36], "O78": [7.45, 6.2, 11.02], "O79": [6.17, 2.1, 9.5], "O81": [9.84, 3.03, 3.32], "O83": [4.37, 1.71, 7.4], "O84": [5.01, 5.01, 3.15], "O85": [11.36, 7.46, 1.86], "O88": [1.61, 2.39, 11.31], "O89": [3.23, 3.38, 3.32], "O93": [6.92, 8.06, 1.05], "O94": [7.02, 10.08, 3.22], "O95": [8.79, 8.28, 4.48], "O96": [5.18, 3.84, 0.1], "O97": [7.32, 6.16, 3.49], "O98": [10.29, 7.55, 11.27], "O99": [9.32, 11.25, 11.23], "O100": [5.09, -1.36, 8.4], "O102": [1.73, 8.58, 5.44], "O103": [8.45, 9.84, 6.8], "O104": [8.44, 6.55, 6.84], "S105": [2.81, 11.38, 7.06]}}], "notes_on_the_results": {"warnings": ["A later check found that this learned potential's quench tends to leave Nb₂O₅ too open. We haven't tested how that affects the defects."]}}